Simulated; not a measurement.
{"formula": "Na3PaPu2N6", "space_group": "C2/m", "property": "refractive index and optical absorption", "method": {"name": "r²SCAN by independent particles, moved to HSE06's gap, without excitons, local fields, phonons or spin–orbit coupling", "program": "dft", "known_error": "In our test on PbTe, whose gap spin–orbit coupling nearly closes, this method falsely made it a solar cell of 28% efficiency."}, "notes": ["Spin–orbit coupling, which is left out, splits a partly filled f shell, and may change the gap and this spectrum markedly.", "The onsets share the error of HSE06's gap. We have no test on such magnets, and in our tests on four magnetic dioxides of actinides HSE06 missed the measured gap by 0.3 eV on average.", "The remaining notes are on the crystal's structure and ground state.", "Few compounds of Pa have been made, so a missing competing phase is likelier than usual.", "A partly filled 5f shell has several states in r²SCAN, and a calculation can end in one that is up to 0.1 eV per atom above the lowest, with another gap and another ranking of the magnetic orders.", "r²SCAN puts the filled 5f levels of plutonium too high and the empty ones too low, so the real gap may be much wider than r²SCAN's.", "With spin–orbit coupling a gap in r²SCAN is usually too narrow, so it needn't be nearer the real one than the gap without.", "r²SCAN can choose the wrong magnetic order, or give one to a crystal that really has none."], "caution": "Some of these results are doubtful; see the notes after them.", "structure": {"cell": {"a": 15.289, "b": 3.485, "c": 6.893, "beta": 101.91}, "sites": [["Na", "2a", 0, 0, 0], ["Na", "4i", 0.3315, 0, 0.6672], ["Pa", "2c", 0, 0, 0.5], ["Pu", "4i", 0.3322, 0, 0.1646], ["N", "4i", 0.1551, 0, 0.6252], ["N", "4i", 0.1806, 0, 0.0447], ["N", "4i", 0.4856, 0, 0.2847]], "relaxed_in": "r²SCAN", "starting_structure": "a calculated one from the Alexandria database"}, "values": {"refractive_index_at_long_wavelengths": 3.6, "electronic_permittivity": 14.8, "refractive_index_at_589_nm": 2.68, "refractive_index_at_589_nm_by_polarisation": {"along b": 1.0, "at 37° from a": 2.28, "at 48° from c": 4.76}, "birefringence_at_long_wavelengths": 3.244, "birefringence_at_589_nm": 3.753, "abbe_number": null, "onset_of_direct_absorption_at_1_per_μm_eV": 1.37, "onset_above_band_gap_eV": 0.0, "onset_of_direct_absorption_at_10_per_μm_eV": 1.37, "direct_absorption_at_589_nm_per_μm": 34, "efficiency_of_an_ideal_solar_cell_0.5_μm_thick_by_direct_absorption_percent": 33.6}, "ground_state": {"method": "r²SCAN", "program": "dft", "energy_above_hull_meV_per_atom": 12, "magnetic_order": "antiferromagnetic", "kind_of_order_is_decided_in_this_method": false}, "notes_on_the_results": {"notes": ["Spin–orbit coupling takes much of r²SCAN's gap, so this spectrum, which lacks it, may be far from the real one.", "Every transition is moved up by 1.21 eV, which makes the least direct gap 1.37 eV, as in HSE06. That is also its band gap.", "The transition across r²SCAN's least direct gap is weak: its Kane energy 2|p|²/m is 0.56 eV, as a mean over polarisations. That is summed over the 2 transitions within about 0.03 eV of the lowest. No transition at that point up to 3.0 eV higher has a mean Kane energy of 1 eV. But absorption is strong just above that gap, so the transition across the least direct gap doesn't describe the edge.", "Some polarisation reaches 1 per μm at 1.37 eV, and at 1.83 eV all of them do, a spread of 0.46 eV. The first polarisation lies along b and the last at 35° from c, 90° apart.", "Up to 8 eV, the mean ε₂, smoothed by 0.1 eV, has peaks of 48 at 1.4 eV, 12 at 1.9 eV and 6.5 at 5.0 eV.", "Light of 589 nm lies above the direct gap, so the index there is the real part of a complex one, which we haven't tested and which can change fast with the wavelength. The mean index doesn't rise from 656 nm to 486, where it is 3.31 and 1.85, so it has no Abbe number.", "The mean indices, the absorption, its onsets and the efficiency are from n and k averaged over the three principal polarisations, whose permittivities are the eigenvalues of the complex tensor. The electronic permittivity is the mean of those eigenvalues in the static limit, and so needn't be the mean index squared. At 589 nm the three polarisations have indices of 1.00, 2.30 and 4.75, and coefficients 4πk/λ of 72, 2.8 and 29 per μm. The principal polarisations aren't all linear here, so their indices differ from those of linear ones, which give the birefringence. The onsets that are given for single polarisations are for linear ones, which needn't be these. Where the polarisations differ much, a real film or powder can be far from their mean, depending on its grains' size and orientation. For the first polarisation, ε₁ is negative, and a flat face would reflect 74% of the light, so the coefficient says how fast light dies away inside the crystal, and not how much of a beam is absorbed. Strong transitions at lower photon energies push at least one polarisation's ε₁ near or below zero there. Local fields and those transitions' lifetimes would move and weaken that resonance, so the values at this wavelength are only rough.", "Sunlight (AM1.5G) offers 33.9 mA/cm² above the band gap of 1.37 eV, of which a film 500 nm thick on a mirror, with no reflection at its front, absorbs 33.9. With only the radiative loss of a perfect absorber with that gap, a film's efficiency would be 33.6%. That is as uncertain as the absorption near the edge.", "The shift exceeds the gap that it corrects, so the strength of the absorption near the edge is uncertain. Where that absorption is strong, the index is uncertain too, even at long wavelengths. In a magnet one shift for all transitions is crude, and those within an ion's own shell, which colour many such crystals, are missing. With Pa and Pu, spin–orbit coupling could lower the edge by anything from almost nothing to about 1.2 eV, and no value from this spectrum is corrected for that. If p, d or f levels of Pa and Pu form a band edge, spin–orbit coupling mixes them, which can brighten a weak or forbidden transition, though not one that parity forbids, and can shrink the spread between polarisations. r²SCAN misplaces the f levels of Pa and Pu, so the transitions from or to them are unreliable.", "The remaining notes are on the crystal's structure and ground state.", "The ground state's moments on plutonium are the spins alone, without the orbital moments that spin–orbit coupling brings. The real moments on plutonium, and their order, may be quite different, or they may vanish.", "The magnetic order is undecided, since the lowest states are too close to rank with confidence."]}, "run_times": {"this_property": ["HSE06 single point with band energies (24 atoms, 18 k-points, bands at 11 k-points, spin-polarised): 25 min on 16 vCPUs (Intel Xeon).", "PBEsol+U single point, 2 runs (24 atoms, 15 k-points, spin-polarised): 52 s to 6.0 min each on 4 vCPUs (Intel Xeon).", "PBEsol+U search for the lowest filling of the orbitals (24 atoms, 15 k-points, spin-polarised, light settings): 3.4 min on 4 vCPUs (Intel Xeon).", "HSE06 single point with band energies, with its SCF unconverged, 2 runs (24 atoms, 18 k-points, bands at 11 k-points, spin-polarised): 3.2 to 6.1 min each on 16 vCPUs (Intel Xeon).", "r²SCAN single point with independent-particle optics, 2 runs (24 atoms, 294 k-points, spin-polarised): 3.2 min (1 k-point for the optics, 100 empty bands) and 1.8 h (148 empty bands, k·p interpolation between the k-points) on 16 vCPUs (AMD EPYC).", "Together these used 40 vCPU-hours."]}}